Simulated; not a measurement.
{"formula": "Tl2ZrI4Cl2", "space_group": "C2/m", "property": "relaxed structure and formation energy", "method": {"name": "r²SCAN+rVV10", "program": "our DFT code", "known_error": "On layered crystals in our tests, it missed measured formation enthalpies by 0.08 eV per atom and volumes by 1.9% on average. Its competing phases and elements may have used any of our builds. Put on one zero, their energies agreed within 0.13 meV per atom in nine of ten, but about one magnetic run in fifty ended in another state."}, "notes": ["The values with spin–orbit coupling rest on a further run, with no atom moved. All the others leave it out. In our tests on six compounds, our DFT code and VASP differed by 0.01 eV per atom on average in the coupling's effect on the formation energy.", "The hull is built from a list of measured and predicted phases of these elements, in the same method. Most of those were relaxed by a learned potential and then loosely by DFT, which in a few left the potential's cell as it was.", "In our tests the cohesive energies of 22 transition metals missed by 0.4 eV per atom on average, and a compound carries its elements' errors in proportion.", "Without spin–orbit coupling, which lowers free atoms of Tl, Pb, Bi and Po, the cohesive energy is too high.", "Our list of phases has no other structure of this formula, so none was compared.", "The gap of a halide in r²SCAN+rVV10 is typically 25 to 35% too narrow, by our tests."], "caution": "Some of these results are doubtful; see the notes after them.", "structure": {"cell": {"a": 12.592, "b": 8.098, "c": 8.09, "beta": 130.46}, "sites": [["Tl", "4i", 0.2514, 0, 0.7941], ["Zr", "2a", 0, 0, 0], ["I", "8j", 0.0309, 0.2503, 0.2804], ["Cl", "4i", 0.25, 0, 0.2036]], "relaxed_in": "r²SCAN+rVV10", "before_relaxation": {"source": "a calculated one from the Alexandria database", "space_group": "C2/m", "cell": {"a": 13.188, "b": 8.219, "c": 8.107, "beta": 126.03}, "sites": [["Tl", "4i", 0.2371, 0, 0.7278], ["Zr", "2a", 0, 0, 0], ["I", "8j", 0.0438, 0.2488, 0.2895], ["Cl", "4i", 0.2234, 0, 0.1417]]}}, "values": {"formation_energy_eV_per_atom": -1.23, "energy_above_hull_meV_per_atom": 10, "cohesive_energy_eV_per_atom": 3.35, "band_gap_eV": 1.96, "gap_is_direct": true, "least_direct_gap_eV": 1.96, "density_g_per_cm3": 5.71, "volume_Å3_per_atom": 34.87, "magnetic_order": "none", "formation_energy_with_spin_orbit_eV_per_atom": -1.181, "band_gap_with_spin_orbit_eV": 1.88, "least_direct_gap_with_spin_orbit_eV": 1.89, "dimensions_of_bonding": 2, "is_polar": false, "nearest_neighbours_Å": {"Zr–Cl": 2.43, "Zr–I": 2.87, "Tl–Cl": 3.32}, "neighbours": {"Tl": "1 Cl at 3.32 Å and 8 I (2 at 3.74, 4 at 3.76 and 2 at 3.79 Å)", "Zr": "2 Cl at 2.43 Å (180° apart) and 4 I at 2.87 Å [ZrCl₂I₄ octahedron]", "I": "1 Zr at 2.87 Å and 4 Tl (1 at 3.74, 2 at 3.76 and 1 at 3.79 Å)", "Cl": "1 Zr at 2.43 Å and 1 Tl at 3.32 Å (Zr–Cl–Tl 100°)"}, "lowest_mixture_of_other_formulas": [{"formula": "Tl2ZrI6", "space_group": "P2_1/c", "share_of_atoms": 0.667, "formation_energy_eV_per_atom": -0.948, "structure_is_from": "Alexandria"}, {"formula": "Tl2ZrCl6", "space_group": "P2_1/c", "share_of_atoms": 0.333, "formation_energy_eV_per_atom": -1.823, "structure_is_from": "Alexandria"}], "energy_above_that_mixture_meV_per_atom": 10}, "notes_on_the_results": {"notes": ["DFT reaches this structure both by itself and after a learned potential has taken the relaxation's first steps. No distortion of lower symmetry was looked for, except any that an order of spins or orbitals brings, so the crystal may be unstable against one.", "The crystal's relaxation moved far from the starting structure.", "Through its 8 I and 1 Cl, Tl shares faces with 2 Tl and 1 Zr, edges with 4 Tl and 3 Zr, and corners with 8 Tl. Through its 4 I and 2 Cl, Zr shares faces with 2 Tl, and edges with 6 Tl.", "The strongest bonds, judged by their lengths, form layers, and the shortest contact between those is Tl–I at 3.76 Å.", "The formation energy is relative to hcp Tl, ω-Zr (lower in r²SCAN+rVV10 than its usual form), solid I₂ and Cl₂ molecules.", "No moments survive from a start with parallel spins.", "The band gap is direct, at Γ."]}, "run_times": {"relaxation_and_ground_state": ["The learned potential PET-MAD, first guess at the structure, which DFT may not use (9 atoms): 11 s on 4 vCPUs (AMD EPYC).", "Our DFT code, r²SCAN+rVV10 single point, 3 runs (9 atoms): from 8 s (24 k-points) to 26 s (3×3×3 k-mesh, spin-polarised) on 4 vCPUs (Intel Xeon), summing to 57 s.", "Our DFT code, r²SCAN+rVV10 relaxation, 3 runs (9 atoms): from 10 s (24 k-points, 2 steps) to 31 s (3×3×3 k-mesh, 9 steps) on 4 vCPUs (Intel Xeon), summing to 62 s.", "Our DFT code, r²SCAN+rVV10 relaxation (9 atoms, 5×5×5 k-mesh, 2 steps): 11 s on 16 vCPUs (Intel Xeon).", "Our DFT code, r²SCAN+rVV10 single point with band energies (9 atoms, 3×3×3 k-mesh, bands at 75 k-points): 10 s on 16 vCPUs (Intel Xeon).", "Our DFT code, r²SCAN+rVV10 single point with band energies (9 atoms, 3×3×3 k-mesh, bands at 5 k-points): 9 s on 4 vCPUs (Intel Xeon).", "Our DFT code, r²SCAN+rVV10+SOC single point with band energies (9 atoms, 24 k-points, bands at 10 k-points): 12 s on 16 vCPUs (Intel Xeon).", "Together these used 18 vCPU-minutes."]}}